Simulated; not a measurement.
{"formula": "Zr6NbRh5", "space_group": "Immm", "property": "Bader charges", "method": {"name": "r²SCAN, with Bader's analysis of the density", "program": "our DFT code", "known_error": "In our tests on over 100 crystals, our DFT code's and VASP's mean charges of an element differed by 0.01 e in the median, and by about 0.3 e at most, in perchlorates, where our DFT code's match a calculation with all the electrons."}, "notes": ["Sites are numbered by element in the order of the structure's list, and are given only where an element's atoms differ by 0.05 e or more.", "A Bader charge is not an oxidation state: in a salt it's usually smaller, and in an alloy it also counts how the atoms share the space.", "Our own script averages the atoms' charges, and gives any maximum of the density on a bond between two like atoms of a non-metal or metalloid to those atoms.", "Electrons between the atoms, as in an electride, count as an atom's unless the density has a maximum there."], "structure": {"cell": {"a": 4.635, "b": 6.692, "c": 13.854}, "sites": [["Zr", "4g", 0, 0.2516, 0], ["Zr", "8l", 0, 0.2495, 0.3327], ["Nb", "2b", 0, 0.5, 0.5], ["Rh", "2c", 0.5, 0.5, 0], ["Rh", "4i", 0, 0, 0.168], ["Rh", "4j", 0.5, 0, 0.3313]], "relaxed_in": "r²SCAN", "starting_structure": "a calculated one from the Alexandria database"}, "values": {"mean_charges_e": {"Zr": 1.43, "Nb": -0.53, "Rh": -1.61}, "charges_of_unlike_sites_e": {"Zr1": 1.36, "Zr2": 1.46, "Rh1": -1.65, "Rh2": -1.65, "Rh3": -1.55}, "mean_basin_volumes_Å3": {"Zr": 14.0, "Nb": 20.0, "Rh": 22.2}}, "ground_state": {"method": "r²SCAN", "program": "our DFT code", "energy_above_hull_meV_per_atom": 41, "magnetic_order": "none"}, "run_times": {"this_property": ["Our DFT code, r²SCAN single point with Bader charges (12 atoms, 432 k-points): 16 s on 16 vCPUs (AMD EPYC)."]}}